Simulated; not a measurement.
{"formula": "Ba4B11O20F", "space_group": "Cmc2_1", "property": "relaxed structure and ground state", "method": {"name": "RPBE", "program": "dft", "in_general": "The crystal is relaxed with density functional theory in a plane-wave PAW code, using RPBE, a GGA functional, with spin. DFT starts from a learned potential's guess (PET-MAD or PET-OMat) where that lies near the starting structure, and from the starting structure too where the guess goes far. A few collinear magnetic orders are tried wherever a moment survives, and the relaxation keeps the starting symmetry unless such an order lowers it. All this is at 0 K, for perfectly ordered crystals, without zero-point energy, spin–orbit coupling, a Hubbard U or long-range dispersion forces."}, "structure": {"cell": {"a": 19.312, "b": 11.065, "c": 8.865}, "sites": [["Ba", "4a", 0, 0.0811, 0], ["Ba", "4a", 0, 0.3319, 0.349], ["Ba", "8b", 0.1763, 0.2427, 0.6903], ["B", "4a", 0, 0.3093, 0.7506], ["B", "8b", 0.0647, 0.4001, -0.021], ["B", "8b", 0.1481, 0.2494, 0.0913], ["B", "8b", 0.165, 0.0965, 0.3], ["B", "8b", 0.1857, 0.0328, 0.0357], ["B", "8b", 0.1871, 0.4602, 0.0131], ["O", "4a", 0, 0.2392, 0.6256], ["O", "4a", 0, 0.461, 0.0137], ["O", "8b", 0.0625, 0.343, 0.8227], ["O", "8b", 0.0794, 0.3042, 0.0918], ["O", "8b", 0.1204, 0.505, 0.4791], ["O", "8b", 0.1486, 0.1418, -0.0098], ["O", "8b", 0.1594, 0.0756, 0.4533], ["O", "8b", 0.1704, 0.002, 0.1986], ["O", "8b", 0.1669, 0.215, 0.2509], ["O", "8b", 0.2028, 0.3388, 0.0391], ["O", "8b", 0.2376, 0.4505, 0.5177], ["F", "4a", 0, 0.0816, 0.2874]], "relaxed_in": "RPBE", "starting_structure": "a measured one from the Crystallography Open Database", "before_relaxation": {"space_group": "Cmc2_1", "cell": {"a": 18.811, "b": 10.715, "c": 8.603}, "sites": [["Ba", "4a", 0, 0.0865, 0], ["Ba", "4a", 0, 0.3266, 0.3717], ["Ba", "8b", 0.1743, 0.2508, 0.7132], ["B", "4a", 0, 0.3301, 0.7835], ["B", "8b", 0.0645, 0.4166, 0.0134], ["B", "8b", 0.1469, 0.2542, 0.1118], ["B", "8b", 0.1617, 0.0993, 0.3238], ["B", "8b", 0.1805, 0.0322, 0.059], ["B", "8b", 0.1903, 0.4664, 0.0361], ["O", "4a", 0, 0.2413, 0.6697], ["O", "4a", 0, 0.4785, 0.0554], ["O", "8b", 0.0621, 0.3686, 0.8509], ["O", "8b", 0.079, 0.3133, 0.1162], ["O", "8b", 0.1223, 0.4896, 0.5211], ["O", "8b", 0.143, 0.1431, 0.0106], ["O", "8b", 0.1534, 0.0794, 0.4788], ["O", "8b", 0.1665, 0.0025, 0.2238], ["O", "8b", 0.168, 0.2201, 0.2725], ["O", "8b", 0.2033, 0.3413, 0.0495], ["O", "8b", 0.2431, 0.4474, 0.5357], ["F", "4a", 0, 0.0881, 0.2976]]}}, "values": {"volume_Å3_per_atom": 13.16, "density_g_per_cm3": 3.53, "formation_energy_eV_per_atom": -2.563, "band_gap_eV": 4.98, "least_direct_gap_eV": 5.01, "magnetic_order": "none"}, "measured": ["Measured at an unlisted temperature: a = 18.811 Å, b = 10.715 Å and c = 8.603 Å (Wu et al., Journal of the American Chemical Society, 2013; COD 4119492). The relaxed volume is 9.2% larger. In the measured cell, the relaxed fractional coordinates put every atom within 0.28 Å of its measured place. One Ba atom's nearest F in the measured crystal lies at 2.63 Å, and in the relaxed one those two lie 2.82 Å apart. Either the calculation or the measurement may be at fault, since published coordinates are often much less sure than the cell."], "notes_on_the_results": {"notes": ["Relaxed Ba₄B₁₁O₂₀F: space group Cmc2_1, 72 atoms in the primitive cell, 13.16 Å³ per atom, 3.53 g/cm³", "Neighbours: Ba1 has 2 F at 2.55 and 2.61 Å (136° apart) and 4 O (2 at 2.95 and 2 at 3.02 Å) [4 more O at 3.51 to 3.56 Å]. Ba2 has 7 O (4 at 2.66 to 2.77 and 3 at 3.23 to 3.30 Å) and 1 F at 2.82 Å [2 more O at 3.58 Å]. Ba3 has 10 O at 2.71 to 3.62 Å [5 more O at 3.91 to 4.03 Å]. B1, B4 and B6 have 3 O at 1.35 to 1.41 Å. B2, B3 and B5 have 4 O at 1.45 to 1.52 Å. O1 has 1 B at 1.35 Å and 3 Ba (1 at 2.66 and 2 at 3.45 Å). O2, O3, O7, O8 and O11 have 2 B at 1.38 to 1.52 Å (118 to 127° apart) and 1 Ba at 2.71 to 3.00 Å. O4 and O6 have 2 B at 1.46 to 1.49 Å (118 to 120° apart) and 2 Ba at 2.77 to 3.02 Å. O5 has 2 B at 1.38 and 1.50 Å (118° apart) and 2 Ba at 3.23 and 3.62 Å. O9 has 2 B at 1.38 and 1.51 Å (122° apart) and 1 Ba at 3.11 Å. O10 has 2 B at 1.40 and 1.52 Å (122° apart) and 2 Ba at 2.84 and 3.31 Å. F has 3 Ba (1 at 2.55, 1 at 2.61 and 1 at 2.82 Å). The shortest Ba–B distance is 3.35 Å.", "DFT ends in this structure both from the starting structure and from a learned potential's guess.", "Formation energy: −2.563 eV per atom, from bcc Ba (space group Im-3m), α-rhombohedral B (space group R-3m), O₂ molecules and F₂ molecules.", "Magnetism: no moments survive from a start with parallel spins.", "Band gap (RPBE): 4.98 eV, indirect, from the zone-boundary point k = (1, 0, 0) to Γ. The least direct gap is 5.01 eV, at Γ. Here k is in the reciprocal axes of the conventional cell."]}, "run_times": {"this_calculation": ["The learned potential PET-MAD, first guess at the structure, which DFT may not use (72 atoms): 32 s on 4 vCPUs (AMD EPYC).", "RPBE single point, 3 runs (72 atoms): from 22 s to 53 s (both of those: 16 k-points, spin-polarised) on 16 vCPUs, summing to 1.7 min.", "RPBE relaxation, 2 runs (72 atoms): 18 s (8 k-points, 6 steps) and 26 s (16 k-points, 9 steps) on 16 vCPUs (AMD EPYC).", "RPBE single point with band energies, 2 runs (72 atoms, 12 k-points): 24 s (bands at 18 k-points) and 50 s (bands at 52 k-points) on 16 vCPUs (AMD EPYC).", "Together these used 61 vCPU-minutes."]}}